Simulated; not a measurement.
{"formula": "NaCa2C3H", "space_group": "P4/mbm", "property": "band gap", "method": {"name": "HSE06, without phonons or spin–orbit coupling, but for the values that name the coupling", "program": "dft", "known_error": "In our tests on 150 semiconductors to which it gave 1 to 4 eV, HSE06 missed the measured gap by 0.3 eV on average, and was up to about 1 eV too narrow in ionic ones."}, "notes": ["HSE06's band edges were sought on its k-mesh, at points where the ground state's bands lie at or near their edges, and where its own levels pointed to a narrower gap. So a place that symmetry doesn't fix is usually taken from those bands, and is only rough.", "Coordinates of k are in the reciprocal axes of the conventional cell."], "structure": {"cell": {"a": 6.916, "c": 3.88}, "sites": [["Na", "2a", 0, 0, 0], ["Ca", "4h", 0.1805, 0.6805, 0.5], ["C", "2d", 0, 0.5, 0], ["C", "4g", 0.3643, 0.8643, 0], ["H", "2b", 0, 0, 0.5]], "relaxed_in": "r²SCAN", "starting_structure": "a calculated one, made by putting other elements into a structure from the Materials Project or the Crystallography Open Database and relaxing it with the learned potential PET-OMat"}, "values": {"band_gap_eV": 2.07, "gap_type": "indirect", "valence_top_at": "Z", "conduction_bottom_at": "near k = (0.15, 0.15, 0)", "least_direct_gap_eV": 2.58, "least_direct_gap_at": "Γ", "band_gap_with_spin_orbit_eV": 2.06}, "ground_state": {"method": "r²SCAN", "program": "dft", "energy_above_hull_meV_per_atom": 32, "band_gap_eV": 1.59, "magnetic_order": "none"}, "notes_on_the_results": {"notes": ["The gap with spin–orbit coupling is HSE06's, less the 0.01 eV that the coupling takes from the gap in r²SCAN on this structure."]}, "run_times": {"this_property": ["HSE06 single point with band energies (14 atoms, 54 k-points, bands at 5 k-points): 10 s on 16 vCPUs (Intel Xeon).", "r²SCAN+SOC single point with band energies (14 atoms, 48 k-points, with a search for the band edges over many further k-points): 7 s on 16 vCPUs (Intel Xeon).", "Together these used 4.5 vCPU-minutes.", "Of these, the runs added for a study of the band edges with spin–orbit coupling (methods run: r²SCAN+SOC) used 1.9 vCPU-minutes.", "A calculation may also rest on runs that weren't added for it."]}}